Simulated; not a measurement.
{"series": "CHCH2OH*, on the clean faces of conductors", "what_changes": "the face", "about": "These values are gathered from the members' own records, and the series may have further members that aren't given here. A pair of members is compared in the methods that have both. The methods disagree on it if two put it in opposite orders, each by more than any stated margin, and it's otherwise too close to tell if one is within that margin. Signs are counted likewise. A percentage is null where the mean size is within the margin. Agreement between methods doesn't show that they're right.", "quantities": [{"quantity": "the energy of 2 CH4(g) + H2O(g) → CHCH2OH* + 3 H2(g), in eV", "methods_and_checks": ["Plane-wave PAW DFT. rev-vdW-DF2 made the structures and vibrations, from starts that learned potentials proposed, and r²SCAN+rVV10, optB88-vdW and RPBE are single points on those structures. optB88-vdW is close kin to rev-vdW-DF2, so their agreement shows little, and RPBE has no dispersion, so it binds large fragments too weakly. A star marks what is adsorbed. Each fragment is alone in its cell on a clean face, where a film that grows is crowded and rough. Energies are electronic, with no zero-point energy unless they say so. Against 9 binding energies of H, O and small molecules on Ru, Rh and Ir, derived from measurements, the mean absolute error was 0.33 eV (29% of the mean size) in rev-vdW-DF2, 0.49 (43%) in r²SCAN+rVV10, 0.33 (29%) in optB88-vdW and 0.29 (25%) in RPBE. In rev-vdW-DF2, all of them were too strong. RPBE's error is mostly that of NH₃ and two alkanes, which it binds too weakly or not at all. In rev-vdW-DF2, 7 differences between them of over 0.2 eV (0.61 on average) were 25% off, and 100% had the right sign. So rev-vdW-DF2 missed our pass mark (0.2 eV and 25%, with differences under 50% off and 85% right in sign). Trends between faces are barely tested. No measured case had a halogen, a precursor or a large ligand, or was on Mo or a compound."], "members": [{"member": "Co(0001)", "rev-vdW-DF2": 2.04, "r²SCAN+rVV10": 2.29, "optB88-vdW": 2.07, "RPBE": 3.3}, {"member": "Ir(111)", "rev-vdW-DF2": 1.53, "r²SCAN+rVV10": 1.54, "optB88-vdW": 1.56, "RPBE": 2.75}, {"member": "Ru(0001)", "rev-vdW-DF2": 1.54, "r²SCAN+rVV10": 1.6, "optB88-vdW": 1.59, "RPBE": 2.79}], "agreement": {"margin": 0.05, "all methods but RPBE": {"on_each_member's_sign": {"agree": 3, "disagree": 0}, "on_each_pair's_order": {"agree": 2, "disagree": 0, "too_close_to_tell": 1}}, "all methods": {"on_each_member's_sign": {"agree": 3, "disagree": 0}, "on_each_pair's_order": {"agree": 2, "disagree": 0, "too_close_to_tell": 1}}, "r²SCAN+rVV10 against rev-vdW-DF2": {"on_each_member's_sign": {"agree": 3, "disagree": 0}, "on_each_pair's_order": {"agree": 2, "disagree": 0, "too_close_to_tell": 1}, "mean_difference": 0.107, "mean_absolute_difference_as_percent_of_the_mean_size": 6.3, "mean_absolute_difference_in_changes_between_members_as_percent_of_their_mean_size": 47.1}, "optB88-vdW against rev-vdW-DF2": {"on_each_member's_sign": {"agree": 3, "disagree": 0}, "on_each_pair's_order": {"agree": 2, "disagree": 0, "too_close_to_tell": 1}, "mean_difference": 0.0367, "mean_absolute_difference_as_percent_of_the_mean_size": 2.2, "mean_absolute_difference_in_changes_between_members_as_percent_of_their_mean_size": 3.9}, "RPBE against rev-vdW-DF2": {"on_each_member's_sign": {"agree": 3, "disagree": 0}, "on_each_pair's_order": {"agree": 2, "disagree": 0, "too_close_to_tell": 1}, "mean_difference": 1.24, "mean_absolute_difference_as_percent_of_the_mean_size": 73.0, "mean_absolute_difference_in_changes_between_members_as_percent_of_their_mean_size": 7.8}}}]}